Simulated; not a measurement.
{"formula": "BaZnMnSe3", "space_group": "Cmcm", "property": "refractive index and optical absorption", "method": {"name": "r²SCAN+rVV10 by independent particles, moved to HSE06's gap, without excitons, local fields, phonons or spin–orbit coupling", "program": "dft", "known_error": "We have no test on magnets, and in our tests on 54 other crystals with direct gaps over 1.2 eV, it missed the refractive index measured below the gap by 3% on average."}, "notes": ["In a magnet one shift for all transitions is crude, and those within an ion's own shell, which colour many such crystals, are missing.", "The onsets share the error of HSE06's gap. In our tests on eight chalcogenides of divalent manganese, HSE06 missed the measured gap by 0.3 eV on average, and was about 1 eV too narrow in the one oxide.", "The remaining notes are on the crystal's structure and ground state.", "Without a U, the gap in r²SCAN+rVV10 of a compound with moments on an open d shell can be several times too narrow.", "r²SCAN+rVV10 can choose the wrong magnetic order, or give one to a crystal that really has none."], "structure": {"cell": {"a": 4.112, "b": 13.949, "c": 10.289}, "sites": [["Ba", "4c", 0, 0.2488, 0.25], ["Zn", "4c", 0, 0.5322, 0.25], ["Mn", "4a", 0, 0, 0], ["Se", "4c", 0, 0.9322, 0.25], ["Se", "8f", 0, 0.371, 0.5547]], "relaxed_in": "r²SCAN+rVV10", "starting_structure": "a calculated one from the Open Quantum Materials Database"}, "values": {"refractive_index_at_long_wavelengths": 2.5, "electronic_permittivity": 6.24, "refractive_index_at_589_nm": 2.65, "refractive_index_at_589_nm_by_polarisation": {"along a": 2.66, "along b": 2.61, "along c": 2.68}, "birefringence_at_long_wavelengths": 0.058, "birefringence_at_589_nm": 0.074, "abbe_number": null, "onset_of_direct_absorption_at_1_per_μm_eV": 3.02, "onset_above_band_gap_eV": 0.67, "onset_of_direct_absorption_at_10_per_μm_eV": 3.57, "direct_absorption_at_589_nm_per_μm": 0, "efficiency_of_an_ideal_solar_cell_0.5_μm_thick_by_direct_absorption_percent": 3.6}, "ground_state": {"method": "r²SCAN+rVV10", "program": "dft", "energy_above_hull_meV_per_atom": 48, "magnetic_order": "antiferromagnetic"}, "notes_on_the_results": {"notes": ["Every transition is moved up by 0.74 eV, which makes the least direct gap 2.36 eV, as in HSE06. That is also its band gap.", "The transition across r²SCAN+rVV10's least direct gap is forbidden or nearly so: its Kane energy 2|p|²/m is under 0.01 eV. The first transition at that point whose mean Kane energy is 1 eV or more lies 1.09 eV higher.", "Direct absorption that is under 1 per μm, but can still matter in a thick piece, begins at the least direct gap of 2.36 eV.", "Some polarisation reaches 1 per μm at 2.93 eV, and at 3.32 eV all of them do, a spread of 0.39 eV. By axis, it is first reached at 2.93 eV along a, 3.32 eV along b and 3.04 eV along c. In between, the strongest absorption falls back to 1.7 per μm, at 3.14 eV.", "Up to 9 eV, the mean ε₂, smoothed by 0.1 eV, has peaks of 2.8 at 3.7 eV and 12 at 5.7 eV.", "The mean index rises by 0.1303 from 656 to 486 nm, for an Abbe number of 12.7, which doesn't count, since the crystal absorbs at or near those wavelengths.", "Sunlight (AM1.5G) offers 8.1 mA/cm² above the band gap of 2.36 eV, of which a film 500 nm thick on a mirror, with no reflection at its front, absorbs 2.0. With only the radiative loss of a perfect absorber with that gap, a film's efficiency would be 3.6%."]}, "run_times": {"this_property": ["HSE06 single point with band energies (24 atoms, 12 k-points, bands at 4 k-points, spin-polarised): 41 s on 32 vCPUs (AMD EPYC).", "r²SCAN+rVV10 single point with independent-particle optics (24 atoms, 72 k-points, 318 bands, k·p interpolation between the k-points, spin-polarised): 2.8 min on 16 vCPUs (AMD EPYC).", "r²SCAN+rVV10 single point with independent-particle optics (24 atoms, 72 k-points, 1 k-point for the optics, 82 empty bands, spin-polarised): 39 s on 16 vCPUs (AMD EPYC).", "Together these used 77 vCPU-minutes."]}}